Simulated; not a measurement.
{"formula": "SrGa2", "space_group": "Imma", "property": "plasma frequency and Fermi velocity", "method": {"name": "r²SCAN", "program": "The DFT code and BoltzTraP2 26.3.1", "known_error": "In our tests on 28 metals, its plasma frequencies missed the measured ones by 13% in the median and were mostly too high, most of all in the magnets Fe and FeSn, at 1.7 and 2.6 times the measured."}, "notes": ["BoltzTraP2 interpolated the bands from 4721 irreducible k-points. The sums over the Fermi surface are at 300 K, without spin–orbit coupling. The plasma frequency is Drude's, unscreened. All electrons are taken to have one mean free path λ, which isn't calculated. Correlations that make electrons heavier are left out."], "caution": "The crystal's structure or ground state is in some doubt; see the notes after the results.", "values": {"plasma_frequency_eV": 2.66, "rms_fermi_velocity_1e5_m_per_s": 6.21, "resistivity_times_mean_free_path_1e-16_ohm_m2": 45.8, "lowest_plasma_frequency_eV": 2.27, "highest_plasma_frequency_eV": 3.22, "resistivity_times_mean_free_path_along_best_axis_1e-16_ohm_m2": 32.5, "resistivity_times_mean_free_path_along_worst_axis_1e-16_ohm_m2": 59.4}, "structure": {"cell": {"a": 4.71, "b": 7.738, "c": 7.711}, "sites": [["Sr", "4e", 0, 0.25, 0.0476], ["Ga", "8h", 0, 0.069, 0.6604]], "relaxed_in": "r²SCAN", "starting_structure": "a calculated one from the Alexandria database"}, "ground_state": {"method": "r²SCAN", "program": "dft", "energy_above_hull_meV_per_atom": 49, "magnetic_order": "none"}, "notes_on_the_results": {"notes": ["The plasma frequency is 3.22 eV along a, 2.37 along c and 2.27 along b, with a root mean square of 2.66. On their own k-mesh, these sums have 0.16 states per eV and atom at the Fermi level.", "The resistivity times λ is 32.5 × 10⁻¹⁶ Ω m² along a, 55.7 along c and 59.4 along b, with a harmonic mean of 45.8.", "The remaining notes are on the crystal's structure and ground state.", "The crystal lies 49 meV per atom above another structure of this formula, one from the Materials Project in space group P6/mmm."]}, "run_times": {"this_property": ["r²SCAN single point with band energies (6 atoms, 320 k-points, bands at 89 k-points): 17 s on 4 vCPUs (Intel Xeon).", "r²SCAN single point with band energies, 9 runs (6 atoms, 320 k-points): from 8 s (bands at 320 k-points) to 32 s (bands at 2,361 k-points) on 16 vCPUs, summing to 2.4 min.", "BoltzTraP2, band interpolation and Boltzmann transport, 4 runs (6 atoms): from 3 s (3 bands, 89 irreducible k-points) to 12 s (4 bands, 1,619 irreducible k-points) on 4 vCPUs (AMD EPYC), summing to 27 s.", "BoltzTraP2, band interpolation and Boltzmann transport (6 atoms, 4 bands, 4,721 irreducible k-points): 62 s on 32 vCPUs (AMD EPYC).", "Together these used 74 vCPU-minutes."]}}